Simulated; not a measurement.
{"material": "Fm-3m NiSi₂(110) on Pnma Ir₂Si(010)", "family": "joints between two conductors", "design": {"substrate": "Ir2Si", "film": "NiSi2", "fit": 1}, "method": "One abrupt interface between two stoichiometric slabs in vacuum, at 0 K, with the film strained to the substrate. Indices are on the axes of each space group's standard setting. Each crystal was relaxed beforehand in r²SCAN+rVV10 in VASP. The learned potential PET-MAD ranked its faces and endings, and with D3 chose the arrangement, and but for magnetic metals and some other magnets set the film's thinning and inner displacements and each slab's far face, which DFT holds as they are. r²SCAN+rVV10 in our DFT code (PAW, 480 eV, dipole correction) relaxed up to 6 Å on each side of the interface, and the same atoms of each slab alone, for up to three pairs of endings. The values are those of the pair with the highest work of separation less the cost of its two cuts, which is the potential's less what the bare slabs gain in DFT.", "check_against_measurements": {"summary": "The works were compared with published values for 30 pairs. The 6 pairs of solid elements, whose values rest on estimated surface energies, were 0.27 J/m² off (root mean square), but the 24 of a metal on a carbide, nitride or boride, mostly measured as liquid drops and then raised by 28% (the median by which the solid metals' calculated surface energies exceed their liquids' measured surface tensions), were 1.3 J/m² too high on average, and their differences hardly beat predicting none (1.15 against 1.26 J/m²). The work functions of 41 faces, nearly all of elements, were 0.31 eV off, and 0.11 eV too low on average. Works between other compounds, and the distance, are unchecked. About a fifth of the library was added after this comparison: most of its magnets, ordered alloys and semimetals, every crystal of over 24 atoms, and those with Pr, Nd or a noble gas.", "properties": {"work of separation": {"bar": "missed, with an error in a change of 1.18 J/m², against a bar of 0.45 and 1.44 for predicting no change", "least_change_taken_as_resolved": "1.45 J/m²"}, "contact potential": {"bar": "missed, with an error in a change of 0.41 eV, against a bar of 0.30 and 0.82 for predicting no change", "least_change_taken_as_resolved": "0.45 eV"}}}, "warnings": ["Nothing tests how far the two crystals would react in time, or whether this interface could be grown. Other faces, endings or oxygen contents can give very different values."], "substrate": {"formula": "Ir2Si", "space_group": "Pnma", "lattice_lengths_A": [5.265, 3.976, 7.646], "face": "(010)", "cells_in_the_ending": 1, "outer_planes_before_relaxing": "Ir₄Si₂, Ir₄Si₂ at 2.0 Å", "on_the_relaxed_bare_face": "each element's outermost atom lies at a depth of 0.0 Å for Si and 0.1 Å for Ir", "bare_work_function_eV": 5.21}, "film": {"formula": "NiSi2", "space_group": "Fm-3m", "lattice_lengths_A": [5.375, 5.375, 5.375], "face": "(110)", "cells_in_the_ending": 1, "outer_planes_before_relaxing": "NiSi₂, NiSi₂ at 1.9 Å", "on_the_relaxed_bare_face": "each element's outermost atom lies at a depth of 0.0 Å for Si and 0.1 Å for Ni", "note": "The lattice lengths are the unstrained crystal's, and the bare levels the strained film's.", "bare_work_function_eV": 4.69}, "fit": "2 cells of NiSi₂(110) on 1 of Ir₂Si(010), with [001] along [100], in 40.3 Å² and 78 atoms; the film is strained by +0.6% and −2.0% in the plane and +0.9% along its normal", "values": {"work_of_separation_J_per_m2": 3.72, "shortest_distance_across_A": 2.34, "contact_potential_eV": -0.52}, "standard_errors": {}, "definitions": {"work_of_separation_J_per_m2": "The energy to part the interface into two relaxed slabs, with the film still strained.", "shortest_distance_across_A": "The shortest distance between an atom of the substrate and one of the film.", "contact_potential_eV": "The film's work function less the substrate's, on the bare faces that join."}, "search": ["the learned potential PET-MAD, with D3's dispersion, relaxed 32 placings, and has a work of separation of 3.90 J/m² for this one", "Ir₂Si ends, before relaxing and in one cell of its face, in Ir₄Si₂, Ir₄Si₂ at 2.0 Å", "NiSi₂ ends, before relaxing and in one cell of its face, in NiSi₂, NiSi₂ at 1.9 Å"], "other_endings": [], "bonding": "shortest distance across 2.34 Å (Ni–Si, the film's atom first); contacts within 1.17 times their covalent radii and 0.7 Å of both atoms' shortest: Ni–Si 2.5 per nm² at 2.34 Å, Si–Ir 22.4 per nm² at 2.34–2.80 Å, Si–Si 5.0 per nm² at 2.50–2.55 Å, Ni–Ir 9.9 per nm² at 2.61–3.02 Å", "structure": {"cell_A": [[5.265, 0.0, 0.0], [0.0, 7.646, 0.0], [0.0, 0.0, 38.4]], "symbols": "Ir Ir Ir Ir Si Si Ir Ir Ir Ir Si Si Ir Ir Ir Ir Si Si Ir Ir Ir Ir Si Si Ir Ir Ir Ir Si Si Ir Ir Ir Ir Si Si Ni Si Si Ni Si Si Ni Si Si Ni Si Si Ni Si Si Ni Si Si Ni Si Si Ni Si Si Ni Si Si Ni Si Si Ni Si Si Ni Si Si Ni Si Si Ni Si Si", "substrate_atoms": 36, "positions_from_the_learned_potential_A": [[2.72, 2.29, 7.58], [0.09, 1.53, 7.59], [3.47, 7.08, 7.56], [0.84, 4.39, 7.56], [3.66, 4.52, 7.48], [1.03, 6.94, 7.47], [2.51, 5.4, 9.51], [5.15, 6.07, 9.51], [1.76, 0.5, 9.53], [4.39, 3.32, 9.53], [1.53, 3.07, 9.47], [4.17, 0.75, 9.47], [2.75, 2.28, 11.46], [0.12, 1.55, 11.46], [3.49, 7.1, 11.49], [0.86, 4.37, 11.49], [3.7, 4.6, 11.49], [1.06, 6.87, 11.49], [2.52, 5.38, 13.47], [5.15, 6.11, 13.47], [1.78, 0.55, 13.48], [4.4, 3.27, 13.45], [1.55, 3.06, 13.46], [4.19, 0.76, 13.45], [2.76, 2.27, 15.43], [0.13, 1.57, 15.43], [3.51, 7.09, 15.45], [0.82, 4.4, 15.41], [3.71, 4.6, 15.47], [1.06, 6.84, 15.54], [2.48, 5.32, 17.44], [5.02, 6.2, 17.73], [1.81, 0.54, 17.47], [4.41, 3.27, 17.52], [1.52, 3.02, 17.31], [4.16, 0.89, 17.33], [1.26, 5.87, 30.82], [2.64, 0.14, 30.92], [5.13, 0.14, 30.93], [3.89, 0.13, 28.86], [5.2, 5.86, 29.01], [2.58, 5.86, 29.01], [1.26, 5.86, 27.05], [2.56, 0.12, 27.05], [5.22, 0.12, 27.05], [3.89, 0.12, 25.16], [5.21, 5.86, 25.16], [2.58, 5.86, 25.16], [1.26, 5.87, 23.31], [2.59, 0.14, 23.21], [5.2, 0.14, 23.23], [3.92, 0.13, 21.27], [5.23, 5.86, 21.43], [2.65, 5.86, 21.48], [1.37, 5.78, 19.73], [3.13, 7.08, 19.1], [0.28, 0.09, 19.5], [1.26, 2.05, 30.82], [2.64, 3.96, 30.92], [5.13, 3.96, 30.93], [3.89, 3.95, 28.86], [5.2, 2.04, 29.01], [2.58, 2.04, 29.01], [1.26, 2.04, 27.05], [2.56, 3.95, 27.05], [5.22, 3.95, 27.05], [3.89, 3.94, 25.16], [5.21, 2.03, 25.16], [2.58, 2.03, 25.16], [1.27, 2.03, 23.25], [2.57, 3.92, 23.26], [5.22, 3.94, 23.27], [3.88, 3.96, 21.41], [5.19, 2.06, 21.34], [2.55, 2.0, 21.23], [1.11, 2.18, 19.44], [2.7, 3.85, 19.35], [5.2, 4.12, 19.53]], "relaxed_positions_A": [[2.72, 2.29, 7.58], [0.09, 1.53, 7.59], [3.47, 7.08, 7.56], [0.84, 4.39, 7.56], [3.66, 4.52, 7.48], [1.03, 6.94, 7.47], [2.51, 5.4, 9.51], [5.15, 6.07, 9.51], [1.76, 0.5, 9.53], [4.39, 3.32, 9.53], [1.53, 3.07, 9.47], [4.17, 0.75, 9.47], [2.75, 2.28, 11.46], [0.12, 1.55, 11.46], [3.49, 7.1, 11.49], [0.86, 4.37, 11.49], [3.7, 4.6, 11.49], [1.06, 6.87, 11.49], [2.51, 5.36, 13.47], [5.14, 6.12, 13.48], [1.78, 0.57, 13.47], [4.4, 3.25, 13.46], [1.54, 3.05, 13.47], [4.17, 0.78, 13.46], [2.77, 2.29, 15.46], [0.14, 1.54, 15.43], [3.5, 7.08, 15.45], [0.82, 4.41, 15.42], [3.72, 4.62, 15.49], [1.07, 6.83, 15.54], [2.46, 5.35, 17.46], [5.0, 6.25, 17.79], [1.8, 0.55, 17.45], [4.42, 3.28, 17.52], [1.52, 3.02, 17.34], [4.13, 0.91, 17.33], [1.3, 5.88, 30.9], [2.69, 0.15, 31.01], [5.18, 0.15, 31.01], [3.94, 0.14, 28.95], [5.25, 5.87, 29.1], [2.63, 5.87, 29.1], [1.31, 5.87, 27.14], [2.61, 0.13, 27.13], [5.27, 0.13, 27.13], [3.94, 0.13, 25.24], [5.26, 5.87, 25.24], [2.62, 5.87, 25.24], [1.3, 5.88, 23.4], [2.64, 0.15, 23.28], [5.24, 0.14, 23.29], [3.96, 0.12, 21.34], [5.27, 5.85, 21.51], [2.68, 5.85, 21.55], [1.4, 5.74, 19.81], [3.09, 7.12, 19.16], [0.32, 0.05, 19.56], [1.3, 2.06, 30.9], [2.69, 3.97, 31.01], [5.18, 3.97, 31.01], [3.94, 3.96, 28.95], [5.25, 2.05, 29.1], [2.63, 2.05, 29.1], [1.31, 2.04, 27.14], [2.61, 3.96, 27.13], [5.27, 3.96, 27.13], [3.94, 3.95, 25.24], [5.26, 2.04, 25.24], [2.62, 2.04, 25.24], [1.31, 2.03, 23.33], [2.6, 3.93, 23.33], [5.26, 3.93, 23.32], [3.91, 3.94, 21.47], [5.24, 2.05, 21.39], [2.59, 2.0, 21.27], [1.15, 2.13, 19.47], [2.71, 3.83, 19.38], [5.24, 4.09, 19.56]], "largest_force_eV_per_A": 0.028}, "run_times": ["structure search with the learned potential PET-MAD and D3 (78 atoms): 173 s on 16 vCPUs (AMD EPYC).", "r²SCAN+rVV10 relaxation of a slab in our DFT code, 3 runs (36 to 78 atoms): 28 to 92 s each on 16 vCPUs (AMD EPYC).", "r²SCAN+rVV10 single point of a slab in our DFT code, 3 runs (36 to 78 atoms): 26 to 117 s each on 16 vCPUs (AMD EPYC)."]}